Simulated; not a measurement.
{"formula": "Ba3Sc2O6", "space_group": "I4/mmm", "property": "Bader charges", "method": {"name": "r²SCAN, with Bader's analysis of the density", "program": "our DFT code", "known_error": "In our tests on over 100 crystals, our DFT code's and VASP's mean charges of an element differed by 0.01 e in the median, and by about 0.3 e at most, in perchlorates, where our DFT code's match a calculation with all the electrons."}, "notes": ["A Bader charge is not an oxidation state: in a salt it's usually smaller, and in an alloy it also counts how the atoms share the space.", "Our own script averages the atoms' charges, and gives any maximum of the density on a bond between two like atoms of a non-metal or metalloid to those atoms.", "The remaining notes are on the crystal's structure and ground state.", "The gap in r²SCAN is typically 20 to 30% too narrow, by our tests."], "values": {"mean_charges_e": {"Ba": 1.53, "Sc": 1.99, "O": -1.43}, "mean_basin_volumes_Å3": {"Ba": 23.9, "Sc": 9.5, "O": 15.6}}, "structure": {"cell": {"a": 4.15, "c": 21.412}, "sites": [["Ba", "2a", 0, 0, 0], ["Ba", "4e", 0, 0, 0.1817], ["Sc", "4e", 0, 0, 0.3971], ["O", "4e", 0, 0, 0.3058], ["O", "8g", 0, 0.5, 0.0856]], "relaxed_in": "r²SCAN", "starting_structure": "a calculated one, made by putting other elements into a structure from the Materials Project or the Crystallography Open Database and relaxing it with the learned potential PET-OMat"}, "ground_state": {"method": "r²SCAN", "program": "our DFT code", "energy_above_hull_meV_per_atom": 0, "magnetic_order": "none"}, "run_times": {"this_property": ["Our DFT code, r²SCAN single point with Bader charges (11 atoms, 243 k-points): 8 s on 4 vCPUs (AMD EPYC)."]}}